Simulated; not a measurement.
{"formula": "Al2O3", "space_group": "C2/c", "property": "refractive index and optical absorption", "method": {"name": "r²SCAN by independent particles, moved to HSE06's gap, without excitons, local fields, phonons or spin–orbit coupling", "program": "dft", "known_error": "In our tests on 54 crystals with direct gaps over 1.2 eV, it missed the refractive index measured below the gap by 3% on average, while Abbe numbers were about a quarter too high, and absorption near the edge was often only half the measured."}, "notes": ["The onsets share the error of HSE06's gap. In our tests on 19 crystals other than halides to which it gave over 6 eV, HSE06 missed the measured gap, mostly an edge of absorption, by 0.65 eV on average, and was usually too narrow.", "The remaining notes are on the crystal's structure and ground state.", "The gap in r²SCAN is typically 20 to 30% too narrow, by our tests."], "structure": {"cell": {"a": 11.303, "b": 11.2, "c": 11.996, "beta": 102.61}, "sites": [["Al", "4e", 0, 0.1921, 0.25], ["Al", "4e", 0, 0.7023, 0.25], ["Al", "8f", 0.0736, 0.1904, 0.0004], ["Al", "8f", 0.1006, 0.445, 0.1638], ["Al", "8f", 0.1093, 0.0583, 0.6674], ["Al", "8f", 0.1594, 0.3171, 0.4264], ["Al", "8f", 0.162, 0.4305, 0.921], ["Al", "8f", 0.163, 0.0512, 0.4169], ["Al", "8f", 0.2455, 0.304, 0.7488], ["O", "8f", 0.0406, 0.0584, 0.9161], ["O", "8f", 0.042, 0.1908, 0.4129], ["O", "8f", 0.0513, 0.3123, 0.9093], ["O", "8f", 0.0521, 0.4394, 0.4072], ["O", "8f", 0.1232, 0.0718, 0.2578], ["O", "8f", 0.1246, 0.1945, 0.7373], ["O", "8f", 0.1256, 0.3066, 0.2531], ["O", "8f", 0.1272, 0.4242, 0.7522], ["O", "8f", 0.2082, 0.4478, 0.0783], ["O", "8f", 0.2118, 0.1728, 0.0954], ["O", "8f", 0.2173, 0.0621, 0.5779], ["O", "8f", 0.2344, 0.3116, 0.5846]], "relaxed_in": "r²SCAN", "starting_structure": "a calculated one from the Open Quantum Materials Database"}, "values": {"refractive_index_at_long_wavelengths": 1.68, "electronic_permittivity": 2.82, "refractive_index_at_589_nm": 1.69, "refractive_index_at_589_nm_by_polarisation": {"at 34° from c": 1.68, "along b": 1.69, "at 47° from a": 1.7}, "birefringence_at_long_wavelengths": 0.011, "birefringence_at_589_nm": 0.011, "abbe_number": 83, "onset_of_direct_absorption_at_1_per_μm_eV": 7.05, "onset_above_band_gap_eV": 0.25, "onset_of_direct_absorption_at_10_per_μm_eV": 8.14, "direct_absorption_at_589_nm_per_μm": 0, "efficiency_of_an_ideal_solar_cell_0.5_μm_thick_by_direct_absorption_percent": 0.0}, "measured": ["Measured on Al2O3 (phase not stated): electronic permittivity 3.1 (from n squared).", "Measured on Al2O3 (amorphous): electronic permittivity 3.2.", "Measured on Al2O3 (R-3c): electronic permittivity 3.1 (single crystal, 300 K).", "Measured on Al2O3 (corundum, R-3c): refractive index 1.77 (298 K).", "Measured on Al2O3 (phase not stated): refractive index 1.8336 (single crystal, at 265 nm, in the basal plane, 293 K).", "Measured on Al2O3 (phase not stated): refractive index 1.755 (at 1030 nm).", "Measured on Al2O3 (hexagonal, R-3c): refractive index 1.768 (at 589 nm, in the basal plane).", "Measured on Al2O3 (phase not stated): refractive index 1.768 (single crystal, at 589.3 nm, 300 K).", "Measured on Al2O3 (sapphire, R-3c): refractive index 1.765 (single crystal, at 650 nm, in the basal plane, 298 K).", "Measured on Al2O3 (sapphire, R-3c): size of the birefringence 0.008 (single crystal, at 1053 nm).", "Measured on Al2O3 (corundum, R-3c): size of the birefringence 0.008 (ruby and sapphire varieties).", "Measured on Al2O3 (sapphire, R-3c): size of the birefringence 0.0079 (single crystal, at 900 nm)."], "ground_state": {"method": "r²SCAN", "program": "dft", "energy_above_hull_meV_per_atom": 21, "magnetic_order": "none"}, "notes_on_the_results": {"notes": ["Every transition is moved up by 1.04 eV, which makes the least direct gap 6.80 eV, as in HSE06. That is also its band gap.", "The transition across r²SCAN's least direct gap, at Γ, is forbidden or nearly so: its Kane energy 2|p|²/m is under 0.01 eV. The first transition at that point whose mean Kane energy is 1 eV or more lies 0.15 eV higher.", "Some polarisation reaches 1 per μm at 6.99 eV, and at 7.23 eV all of them do, a spread of 0.24 eV. The first polarisation lies at 36° from a and the last at 28° from a, 64° apart.", "Up to 14 eV, the mean ε₂, smoothed by 0.1 eV, has a peak of 3.5 at 13.2 eV.", "The remaining notes are on the crystal's structure and ground state.", "The crystal lies 21 meV per atom above another structure of this formula, a measured one (COD 2300448) in space group R-3c."]}, "run_times": {"this_property": ["HSE06 single point with band energies (80 atoms, 9 k-points, bands at 5 k-points): 82 s on 16 vCPUs (Intel Xeon).", "r²SCAN single point with independent-particle optics (80 atoms, 30 k-points, 388 bands, k·p interpolation between the k-points): 1.8 min on 16 vCPUs (Intel Xeon).", "r²SCAN single point with independent-particle optics (80 atoms, 30 k-points, 1 k-point for the optics, 135 empty bands): 56 s on 16 vCPUs (Intel Xeon).", "Together these used 66 vCPU-minutes."]}}